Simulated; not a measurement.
{"formula": "Rb2MnPu2Se6", "space_group": "C2/m", "property": "magnetic ground state among collinear orders", "method": {"name": "r²SCAN+rVV10", "program": "dft", "known_error": "On compounds of Ce, Yb and the actinides in our tests, it told rightly whether a magnet has a net moment or is an antiferromagnet in 29 of 41, and gave moments to 30 of 43 that have no magnetic order."}, "notes": ["The moments are spins alone, and a site's is that within a sphere whose radius is about 0.4 of its atom's shortest bond.", "A label such as Se1 counts that element's sites, in the structure's order.", "A partly filled 5f shell has several states in r²SCAN, and a calculation can end in one that is up to 0.1 eV per atom above the lowest, with another gap and another ranking of the magnetic orders.", "The moments on plutonium are the spins alone, without the orbital moment, which opposes the spin and is usually as large or larger. The real moments on plutonium, and their order, may be quite different, or they may vanish. With five 5f electrons plutonium's real moment is about 1 μB at most, and with six it is zero, so a larger spin here doesn't mean a larger real moment.", "r²SCAN puts the filled 5f levels of plutonium too high and the empty ones too low, so the real gap may be much wider than r²SCAN's."], "caution": "Some of these results are doubtful; see the notes after them.", "values": {"magnetic_order": "ferromagnetic", "kind_of_order_is_decided_in_this_method": false, "net_moment_μB_per_formula_unit": 13.0, "magnetisation_T": 0.44, "site_moments_μB": {"Mn": 4.29, "Pu": 4.34, "Se1": -0.11, "Se2": -0.1}, "list_of_orders": [{"order": "parallel spins", "energy_meV_per_magnetic_atom": 0}, {"order": "spins opposed in none of the Mn–Pu pairs at 4.03 Å, none of the Pu–Pu pairs at 4.04 Å and half of the Mn–Mn pairs at 8.36 Å", "energy_meV_per_magnetic_atom": 0.1}, {"order": "spins opposed in none of the Mn–Pu pairs at 4.03 Å, none of the Pu–Pu pairs at 4.04 Å and all of the Mn–Mn pairs at 8.36 Å", "energy_meV_per_magnetic_atom": 0.3}, {"order": "spins opposed in all of the Mn–Pu pairs at 4.03 Å, none of the Pu–Pu pairs at 4.04 Å and all of the Mn–Mn pairs at 8.36 Å", "energy_meV_per_magnetic_atom": 33}, {"order": "Mn opposed to Pu (spins opposed in all of the Mn–Pu pairs at 4.03 Å, none of the Pu–Pu pairs at 4.04 Å and none of the Mn–Mn pairs at 8.36 Å)", "energy_meV_per_magnetic_atom": 61}]}, "structure": {"cell": {"a": 7.064, "b": 12.158, "c": 8.38, "beta": 106.37}, "sites": [["Rb", "4g", 0, 0.1677, 0], ["Mn", "2c", 0, 0, 0.5], ["Pu", "4h", 0, 0.333, 0.5], ["Se", "4i", 0.2564, 0, 0.3131], ["Se", "8j", 0.2261, 0.1609, 0.69]], "relaxed_in": "r²SCAN+rVV10", "starting_structure": "a calculated one from the Alexandria database"}, "ground_state": {"method": "r²SCAN+rVV10", "program": "dft", "energy_above_hull_meV_per_atom": 65}, "notes_on_the_results": {"notes": ["By their coarse meshes of k-points, the list's energies can be several meV off.", "The magnetic order is undecided, since the lowest states are too close to rank with confidence. One of them has opposed spins and no net moment, and the values are for another.", "This is the lowest state found from 14 collinear starts. The list's distances and energies, per Mn or Pu atom, are from rougher runs with fewer k-points, on the structure to which parallel spins first relaxed. With the two compared states relaxed and with the full k-points, the best other state lies 0.1 meV per Mn or Pu atom higher. The best other state turns over less often than the simplest orders do, as with two layers up and two down, or unevenly, as with one spin in four. Against parallel spins, the lowest of the simplest lies at +9.3 meV per Mn or Pu atom with the full k-points. The list leaves out further states, from +33 up.", "Parallel spins gain 8.9 meV per Mn or Pu atom by a distortion that changes the crystal's symmetry, to which an opposed order led, and the comparison allows for that. Much of that gain may come from another filling of the f orbitals, and not from the atoms' moves.", "A distortion to a lower symmetry shifts atoms by up to 0.02 Å, which is averaged out in the structure that is given. Before that averaging, Pu has 6 Se at 2.81 to 2.85 Å.", "A further run with spin–orbit coupling isn't counted, since we couldn't show that it has the same state of the electrons.", "The bands are those of the cell of 44 atoms that gives the energy. It is made of copies or near copies of a smaller one, of 11 atoms, but a fresh run in that ended 3.0 meV per atom higher, with a gap of 0.15 eV on its own k-mesh. Such a difference can come from another state of the electrons, from a slight distortion that is lost, or from the k-mesh.", "A further start on the same structure and k-points, with the DFT code's light search for a lower state, ended at the same energy. That search tries few states, and is no full test of this one's stability, so there may be a lower one, with other bands."]}}